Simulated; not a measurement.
{"formula": "Ag", "space_group": "Fm-3m", "property": "the thermal expansion, the Grüneisen parameter, and the volume and bulk modulus when warm", "method": {"name": "quasi-harmonic phonons, starting from the crystal as relaxed in r²SCAN", "program": "The DFT code; the learned potential PET-OMAD; the learned potential PET-MAD; the learned potential PET-OMat", "settings": {"functional": "PBEsol", "axes": false}, "run_in": "PBEsol", "by_quantity": ["bulk modulus: PBEsol, Reuss's bound at 300 K, on the crystal relaxed again in that", "Grüneisen parameter, linear thermal expansion: PBEsol, quasi-harmonic to first order, at 300 K, on the crystal relaxed again in that", "heat capacity: PBEsol, quasi-harmonic to first order, at constant pressure, with the electrons' part, if any, at 300 K, on the crystal relaxed again in that", "mean linear thermal expansion: PBEsol, quasi-harmonic to first order, on the crystal relaxed again in that"], "in_general": "Phonons at a few wavevectors are calculated with the crystal pulled and pushed, after relaxing it in the chosen functional. Grüneisen's relation gives the expansion, at the volume of 0 K. Further anharmonicity and magnetic disorder are left out. For 50 simple crystals at 300 K, PBEsol and r²SCAN were typically 5–10% off measurement, and one time in ten a quarter off (Adachi, 2009; Corruccini and Gniewek, 1961; others). The DFT code gives the forces and stresses. Our own scripts take the compliance and the phonons by finite differences, and sum over the modes. Learned potentials, on structures that they relaxed, usually guide the choice of wavevectors and swelling.", "caveats": ["Learned potentials only chose its wavevectors and screened its stability.", "Here the full approximation takes each frequency as a straight line in the strain. In our test on seven cubic crystals, a fifth to a third of its rise over the first-order value came from that simplification.", "This first-order formula was chosen here over the full quasi-harmonic one because it matched measured expansions better, and this crystal may have been among those compared."]}, "structure": {"cell": {"a": 4.105}, "sites": [["Ag", "4a", 0, 0, 0]], "relaxed_in": "r²SCAN", "starting_structure": "a measured one from the Crystallography Open Database"}, "values": {"mean_linear_thermal_expansion_at_300_K_by_PBEsol_in_10⁻⁶/K": 17.2, "mean_linear_thermal_expansion_from_300_to_1000_K_by_PBEsol_in_10⁻⁶/K": 17.6, "mean_Grüneisen_parameter_at_300_K_by_PBEsol": 2.48, "thermal_pressure_coefficient_at_300_K_by_PBEsol_in_MPa/K": 6.03, "Reuss_bulk_modulus_at_300_K_by_PBEsol_in_GPa": "109.6 (and 119.2 at 0 K without vibrations)", "heat_capacity_at_constant_pressure_at_300_K_by_PBEsol_in_J/(K·mol_of_atoms)": 25.4, "volume_at_300_K_with_vibrations_by_PBEsol_in_Å³_per_atom": "16.93 (and 16.65 without them)", "mean_linear_thermal_expansion_at_300_K_in_the_full_quasi-harmonic_approximation_by_PBEsol_in_10⁻⁶/K": 19.8, "share_of_the_positive_part_of_the_expansion_at_300_K_that_modes_with_a_negative_Grüneisen_parameter_cancel_by_PBEsol_in_%": 0}, "notes_on_the_results": {"notes": ["Thermal expansion, quasi-harmonic to first order, in the DFT code with PBEsol, after relaxing the crystal again in that method, to 16.65 Å³ per atom. The phonons are frozen waves at 6 special wavevectors, in supercells of up to 6 atoms, with the crystal pulled and pushed by up to 0.8%. The wavevectors were chosen by the learned potentials PET-OMAD and PET-MAD, which give 15.8 and 16.3 × 10⁻⁶/K for the mean coefficient, on structures that the potentials relaxed and DFT didn't. In our tests such a set typically missed a denser one's mean coefficient by 1%, and one time in ten by 4%.", "At 300 K the mean linear coefficient is 17.2 × 10⁻⁶/K. The mean coefficient is 13.9 at 100 K, 16.6 at 200 K, 17.5 at 400 K, 17.6 at 500 K, 17.7 at 700 K and 17.8 at 1000 K, and averages 17.6 from 300 to 1000 K. By 1300 K its mean length has changed by over 1.7%, beyond which this first-order theory isn't trusted. At face value, and if the crystal stays solid, it gives 17.8 at 1300 K. The modes and the stiffness are kept as at 0 K, so a real crystal's coefficient usually rises further when hot.", "At 300 K the coefficient is the mean Grüneisen parameter, 2.48, times the heat capacity, 2.43 J/(K cm³), over three times the bulk modulus, 116.6 GPa by Reuss's bound, all at the volume that zero-point motion gives at 0 K. The first two multiply to the thermal pressure coefficient, by which the pressure rises at fixed volume: 6.03 MPa/K. The full quasi-harmonic approximation, which lets the crystal soften as it swells, gives 19.8 × 10⁻⁶/K, which is no surer. Here the full approximation takes each frequency as a straight line in the strain. In our test on seven cubic crystals, a fifth to a third of its rise over the first-order value came from that simplification.", "The lowest third of the modes, at 75 cm⁻¹ on average, have a Grüneisen parameter of 2.27, and add 5.3 × 10⁻⁶/K to the mean coefficient. For the middle third (112 cm⁻¹) those are 2.53 and 5.8, and for the highest (155 cm⁻¹) 2.69 and 6.1. In our test, a finer set of wavevectors typically moved such a parameter by under 0.1, but by up to 0.4, and a frequency by up to 6%. No mode at these wavevectors has a negative Grüneisen parameter.", "Zero-point motion changes the static crystal's volume by +0.44%, and warming to 300 K by a further +1.20%, which makes 16.93 Å³ per atom. That takes the bulk modulus from the static crystal's 119.2 GPa to 109.6. The heat capacity at 300 K is 24.4 J/(K·mol of atoms) at constant volume, and 25.4 at constant pressure. Of each, 0.2 is the electrons'.", "The calculated modes' frequencies follow, in cm⁻¹ at the volume of 0 K, with each one's Grüneisen parameter under an even pressure in brackets. At q = (1/6, 1/6, 1/6), which stands for 7.4% of the zone: 2 × 38 (2.17), 92 (2.64). At L, which stands for 3.7% of the zone: 2 × 78 (2.14), 178 (2.71). At q = (1/2, 1/6, 1/6), which stands for 22.2% of the zone: 80 (2.30), 81 (2.39), 142 (2.61). At q = (1/2, 1/2, 1/6), which stands for 22.2% of the zone: 78 (2.08), 106 (2.52), 162 (2.70). At q = (5/6, 1/6, 1/6), which stands for 22.2% of the zone: 107 (2.30), 119 (2.66), 165 (2.69). At q = (5/6, 1/2, 1/6), which stands for 22.2% of the zone: 102 (2.52), 131 (2.71), 157 (2.76). Here q is in the reciprocal axes of the conventional cell.", "In DFT the crystal is stable at the wavevectors that were calculated, near the volume that zero-point motion gives it, and hasn't been tested elsewhere. The electrons are smeared by 0.25 eV, which can hide an instability that comes from states near the Fermi level. The crystal is stable throughout the zone in the learned potentials PET-OMAD, PET-MAD and PET-OMat, on structures that the potentials relaxed and DFT didn't. Left out are defects, melting and other changes of phase, and any anharmonicity beyond the modes' shift with strain."], "on_the_method": {"caveats": ["The wavevectors were chosen by the learned potentials PET-OMAD and PET-MAD, which give 15.8 and 16.3 × 10⁻⁶/K for the mean coefficient, on structures that the potentials relaxed and DFT didn't. In our tests such a set typically missed a denser one's mean coefficient by 1%, and one time in ten by 4%.", "For the middle third (112 cm⁻¹) those are 2.53 and 5.8, and for the highest (155 cm⁻¹) 2.69 and 6.1. In our test, a finer set of wavevectors typically moved such a parameter by under 0.1, but by up to 0.4, and a frequency by up to 6%."]}}, "run_times": {"this_calculation": ["PBEsol single point, 19 runs: from 1 s (1 atom, 8×8×8 k-mesh) to 38 s (6 atoms, 288 k-points) on 4 vCPUs, summing to 5.7 min.", "PBEsol relaxation, 2 runs (1 atom): 3 s (17×17×17 k-mesh, 5 steps) and 7 s (23×23×23 k-mesh, 4 steps) on 4 vCPUs.", "The learned potential PET-OMAD, relaxation, and quasi-harmonic phonons in supercells (1-atom unit cell): 22 s on 4 vCPUs (AMD EPYC).", "The learned potential PET-MAD, relaxation, and quasi-harmonic phonons in supercells (1-atom unit cell): 26 s on 4 vCPUs (AMD EPYC).", "The learned potential PET-OMat, relaxation, and quasi-harmonic phonons in supercells (1-atom unit cell): 21 s on 4 vCPUs (AMD EPYC).", "Together these used 28 vCPU-minutes."]}}